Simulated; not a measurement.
{"formula": "MgHgSn2As4", "space_group": "I-4", "property": "relaxed structure and formation energy", "method": {"name": "r²SCAN+rVV10", "program": "dft", "known_error": "On compounds with a large volume per atom in our tests, it missed measured formation enthalpies by 0.06 eV per atom and volumes by 1.7% on average. Its competing phases and elements may have used any of our builds. Put on one zero, their energies agreed within 0.13 meV per atom in nine of ten, but about one magnetic run in fifty ended in another state."}, "notes": ["A learned potential took the relaxation's first steps, and DFT finished it. No distortion of lower symmetry was looked for, except any that an order of spins or orbitals brings, so the crystal may be unstable against one.", "The values with spin–orbit coupling rest on a further run, with no atom moved. All the others leave it out.", "The hull is built from a list of measured and predicted phases of these elements, in the same method. Most of those were relaxed by a learned potential and then loosely by DFT, which in a few left the potential's cell as it was.", "A label such as Sn1 counts that element's sites, in the structure's order.", "Our list of phases has no other structure of this formula, so none was compared.", "Its two gaps alone don't show whether spin–orbit coupling has inverted the bands."], "caution": "Some of these results are doubtful; see the notes after them.", "values": {"formation_energy_eV_per_atom": -0.216, "energy_above_hull_meV_per_atom": 13, "cohesive_energy_eV_per_atom": 2.93, "band_gap_eV": 0.17, "gap_is_direct": true, "least_direct_gap_eV": 0.17, "density_g_per_cm3": 5.71, "volume_Å3_per_atom": 27.68, "magnetic_order": "none", "formation_energy_with_spin_orbit_eV_per_atom": -0.222, "band_gap_with_spin_orbit_eV": 0.08, "least_direct_gap_with_spin_orbit_eV": 0.08, "dimensions_of_bonding": 3, "is_polar": false, "nearest_neighbours_Å": {"Mg–As": 2.6, "Sn–As": 2.61, "Hg–As": 2.65}, "neighbours": {"Mg": "4 As at 2.60 Å [MgAs₄ tetrahedron]", "Hg": "4 As at 2.65 Å [HgAs₄ tetrahedron]", "Sn1": "4 As at 2.61 Å [SnAs₄ tetrahedron]", "Sn2": "4 As at 2.61 Å [SnAs₄ tetrahedron]", "As": "1 Mg at 2.60 Å, 2 Sn at 2.61 Å and 1 Hg at 2.65 Å"}, "lowest_mixture_of_other_formulas": [{"formula": "MgSnAs2", "space_group": "I-42d", "share_of_atoms": 0.333, "formation_energy_eV_per_atom": -0.402, "structure_is_from": "the Materials Project"}, {"formula": "SnAs", "space_group": "I4mm", "share_of_atoms": 0.333, "formation_energy_eV_per_atom": -0.094, "structure_is_by_analogy": true}, {"formula": "MgAs4", "space_group": "P4_12_12", "share_of_atoms": 0.208, "formation_energy_eV_per_atom": -0.303, "structure_is_from": "the Materials Project"}, {"formula": "Hg", "share_of_atoms": 0.125}], "energy_above_that_mixture_meV_per_atom": 13}, "structure": {"cell": {"a": 6.095, "c": 11.921}, "sites": [["Mg", "2a", 0, 0, 0], ["Hg", "2c", 0, 0.5, 0.25], ["Sn", "2b", 0, 0, 0.5], ["Sn", "2d", 0, 0.5, 0.75], ["As", "8g", 0.2467, 0.2518, 0.8766]], "relaxed_in": "r²SCAN+rVV10", "before_relaxation": {"source": "a calculated one from the Open Quantum Materials Database", "space_group": "I-4", "cell": {"a": 6.172, "c": 12.156}, "sites": [["Mg", "2a", 0, 0, 0], ["Hg", "2c", 0, 0.5, 0.25], ["Sn", "2b", 0, 0, 0.5], ["Sn", "2d", 0, 0.5, 0.75], ["As", "8g", 0.2461, 0.2502, 0.8767]]}}, "notes_on_the_results": {"notes": ["With a gap as narrow as this crystal's, r²SCAN+rVV10 can put the wrong valley lowest, as it does in Ge.", "Through its 4 As, Mg shares corners with 4 Hg and 8 Sn. Through its 4 As, Hg shares corners with 4 Mg and 8 Sn. Through its 4 As, each Sn shares corners with 4 Mg, 4 Hg and 4 Sn (Sn–As–Sn 109°).", "The formation energy is relative to hcp Mg, solid Hg, grey Sn and grey As.", "No moments survive from a start with parallel spins.", "The band gap is direct, at Γ.", "In r²SCAN+rVV10, a gap as narrow as this crystal's is often half the real one, or less."]}, "run_times": {"relaxation_and_ground_state": ["The learned potential PET-MAD, first guess at the structure, which DFT may not use (8 atoms): 12 s on 4 vCPUs (AMD EPYC).", "r²SCAN+rVV10 single point, 6 runs (8 atoms): from 8 s (4×4×4 k-mesh, light settings) to 18 s (6×6×6 k-mesh) on 4 vCPUs (AMD EPYC), summing to 72 s.", "r²SCAN+rVV10 relaxation (8 atoms, 200 k-points, 5 steps): 11 s on 16 vCPUs (AMD EPYC).", "r²SCAN+rVV10 single point with band energies (8 atoms, 5×5×5 k-mesh, bands at 97 k-points): 11 s on 16 vCPUs (AMD EPYC).", "r²SCAN+rVV10 single point with band energies, 2 runs (8 atoms, 5×5×5 k-mesh, bands at 3 k-points): 10 to 11 s each on 4 vCPUs (AMD EPYC).", "r²SCAN+rVV10+SOC single point with band energies, 2 runs (8 atoms, 4×4×4 k-mesh): 11 s (with a search for the band edges over many further k-points) and 14 s (bands at 7 k-points) on 16 vCPUs (AMD EPYC).", "Together these used 20 vCPU-minutes."]}}